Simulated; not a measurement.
{"material": "amorphous Nb₁O₁.₈₂N₀.₄₅ on monolayer MoSe₂", "family": "amorphous insulators on monolayer channels", "design": {"channel": "MoSe2", "host": "Nb", "guest": null, "share": 0.1, "nitrogen": 0.2}, "what": "one periodic stack of amorphous Nb₁O₁.₈₂N₀.₄₅ and monolayer MoSe₂, with two interfaces", "formula": "Mo12Nb37H8N17O71Se24", "method": "A stack is periodic, with one perfect trigonal prismatic sheet of 12 formula units between the two faces of a film of the insulator. The film was melted and quenched alone by the learned potential PET-MAD, with every mass set to 25 u, and four hydrogens on each face, which extra anions balance (two H₂O in an oxide). Restraints kept it within 21 Å, the anions apart, and each hydrogen on an anion near its face. That potential, with D3's dispersion, laid the sheet on the film and set the stack's height. Then r²SCAN+rVV10 relaxed its atoms for up to about eight steps at Γ, and r²SCAN at one other k-point lined up the sheet and the film's middle by the potentials at their atoms. The insulator's edges are medians over 6 cells of the glass alone, which PET-MAD quenched and r²SCAN relaxed. They are from PBE0 with 1/ε∞ of exact exchange, in one snapshot of PET-MAD's zero-point and 300 K vibrations. The sheet is cut from the 2H crystal, as r²SCAN+rVV10 relaxes that. Its edges are the free sheet's in HSE06, each moved as spin–orbit coupling moves r²SCAN's. The code is our DFT code, but for the crystal, the spin–orbit shifts and the glass's ε∞, which are VASP's.", "check_against_measurements": {"summary": "This method failed its check, against 20 barriers for holes by photoemission on MoS₂ and WS₂ of one or more layers. A change of insulator was 1.31 eV off (root mean square), where 0.5 was allowed and predicting no change gives 1.28. The values were 1.0 eV off, and the worst, one each of TiO₂ and ZnO, 2.5 eV. Three changes of channel on silica were 0.95 eV off, against 0.57. Six conduction edges by internal photoemission were from 0.4 eV too low to 1.4 eV too high. These figures are from before hydrogen was tethered to the anions in the melt. The channel's gap, which the barrier for electrons subtracts, is unchecked, as are the density, the permittivity and the bonds.", "properties": {}}, "caveats": ["The barriers rest on the dipoles of the film's faces, which the potential and the assumed amount of hydrogen set, and the standard errors leave that out. The potential feels no long-range field, and nothing keeps a film unpolarised. So a stack's barriers are for the film's middle, between faces whose own can differ by 2 eV. An insulator that is grown on a sheet may meet it quite differently, and its screening of the sheet's gap isn't included.", "A stack has a gap if r²SCAN gives it over 0.3 eV at its one k-point. The others are averaged in, and the mean is unsound if they are the majority.", "By our own rule, a cell is partly crystallised if its cations' strongest Bragg peak is over half a perfect crystal's. Glassy ones have 0.15 to 0.4 of it, and some lie between.", "The hybrid's gaps of these glasses can miss those of real films by about 2 eV either way. Silica's is 9.9 eV against a measured 8.9 (Afanas'ev and Stesmans, 2000).", "The quick quench leaves defects in some films, such as molecules of water, or silicon with under four anions."], "this_stack": {"electron_barrier_ev": -0.511, "hole_barrier_ev": 2.455, "r2scan_gap_at_one_k_point_ev": 0.915}, "mean_of_all_stacks": {"electron_barrier_ev": -0.264, "hole_barrier_ev": 2.208, "percent_with_a_gap": 93.75}, "partly_crystallised": false, "strongest_bragg_peak_of_the_cations": 0.315, "closest_pair_across_without_hydrogen": {"atoms": "Se–O", "angstrom": 2.99}, "hydrogens_on_no_anion": 0, "oxygens_with_two_or_more_hydrogens": 1, "quench_ps": 13.8, "structure_from_learned_potential": {"lattice_angstrom": [[11.46, 0.0, 0.0], [-5.73, 9.924, 0.0], [0.0, 0.0, 26.358]], "sites_fractional": [["Mo", 0.1541, 0.6444, 0.0584], ["Se", 0.8228, 0.3139, 0.9969], ["Se", 0.8212, 0.3127, 0.1224], ["Mo", 0.3217, 0.98, 0.0585], ["Se", 0.9875, 0.6461, 0.9963], ["Se", 0.9891, 0.6464, 0.1219], ["Mo", 0.1543, 0.1458, 0.0595], ["Se", 0.8221, 0.8137, 0.9965], ["Se", 0.8215, 0.8126, 0.1221], ["Mo", 0.3211, 0.479, 0.0591], ["Se", 0.9881, 0.1459, 0.9967], ["Se", 0.9883, 0.1462, 0.1226], ["Mo", 0.4887, 0.8126, 0.0583], ["Se", 0.1542, 0.4776, 0.996], ["Se", 0.1547, 0.4794, 0.1219], ["Mo", 0.4879, 0.3124, 0.0591], ["Se", 0.1545, 0.9797, 0.9964], ["Se", 0.1557, 0.9795, 0.1218], ["Mo", 0.6552, 0.6467, 0.059], ["Se", 0.3209, 0.3121, 0.9965], ["Se", 0.3215, 0.313, 0.122], ["Mo", 0.8222, 0.98, 0.0596], ["Se", 0.4881, 0.6452, 0.996], ["Se", 0.4883, 0.6473, 0.1212], ["Mo", 0.6554, 0.1464, 0.0592], ["Se", 0.3214, 0.8126, 0.9955], ["Se", 0.3209, 0.8115, 0.1193], ["Mo", 0.8217, 0.4795, 0.0595], ["Se", 0.4888, 0.1466, 0.9961], ["Se", 0.4879, 0.1458, 0.1215], ["Mo", 0.9884, 0.8133, 0.0593], ["Se", 0.6553, 0.4793, 0.9963], ["Se", 0.6539, 0.4796, 0.1216], ["Mo", 0.9879, 0.312, 0.0595], ["Se", 0.6563, 0.9794, 0.9967], ["Se", 0.6537, 0.9791, 0.1219], ["Nb", 0.7308, 0.5032, 0.717], ["O", 0.6456, 0.5825, 0.7536], ["O", 0.1491, 0.6023, 0.651], ["O", 0.093, 0.4793, 0.743], ["O", 0.8028, 0.9095, 0.8039], ["Nb", 0.3113, 0.8053, 0.2587], ["O", 0.7928, 0.0413, 0.6748], ["O", 0.4298, 0.6503, 0.4104], ["O", 0.6621, 0.3742, 0.5285], ["N", 0.6669, 0.1338, 0.8881], ["O", 0.5591, 0.9996, 0.3852], ["Nb", 0.1736, 0.497, 0.5989], ["O", 0.4886, 0.6833, 0.669], ["Nb", 0.9355, 0.2859, 0.5085], ["O", 0.2012, 0.412, 0.3827], ["Nb", 0.4442, 0.2366, 0.6765], ["O", 0.0884, 0.8923, 0.484], ["O", 0.4421, 0.0457, 0.5473], ["Nb", 0.6008, 0.5259, 0.2799], ["Nb", 0.8577, 0.4692, 0.4118], ["O", 0.5406, 0.9867, 0.7077], ["O", 0.8333, 0.2831, 0.705], ["Nb", 0.3736, 0.3916, 0.5549], ["N", 0.2181, 0.7957, 0.3853], ["O", 0.3502, 0.9474, 0.214], ["Nb", 0.7681, 0.3656, 0.2937], ["O", 0.7753, 0.3084, 0.6025], ["O", 0.121, 0.0862, 0.5306], ["O", 0.2984, 0.6539, 0.3158], ["O", 0.7061, 0.1436, 0.5146], ["O", 0.4011, 0.1363, 0.3446], ["Nb", 0.4821, 0.5655, 0.7176], ["O", 0.2524, 0.7796, 0.7528], ["N", 0.7888, 0.617, 0.6603], ["O", 0.4857, 0.5207, 0.2291], ["O", 0.3149, 0.9514, 0.457], ["N", 0.5485, 0.5173, 0.5623], ["O", 0.9178, 0.3801, 0.2755], ["Nb", 0.9706, 0.915, 0.5301], ["Nb", 0.0419, 0.722, 0.3369], ["N", 0.5203, 0.8549, 0.5128], ["O", 0.6437, 0.0507, 0.6065], ["Nb", 0.9343, 0.7938, 0.662], ["N", 0.037, 0.3247, 0.645], ["O", 0.7777, 0.985, 0.3222], ["Nb", 0.1526, 0.7597, 0.4587], ["Nb", 0.531, 0.3042, 0.3761], ["Nb", 0.5917, 0.885, 0.659], ["O", 0.0558, 0.2602, 0.4681], ["O", 0.6094, 0.3076, 0.7137], ["Nb", 0.2182, 0.5985, 0.3824], ["Nb", 0.2643, 0.0876, 0.4814], ["Nb", 0.7089, 0.9801, 0.5467], ["O", 0.4601, 0.0877, 0.8019], ["O", 0.5805, 0.6367, 0.475], ["N", 0.2066, 0.1479, 0.4283], ["O", 0.7256, 0.7624, 0.3882], ["O", 0.0797, 0.7792, 0.6795], ["Nb", 0.4094, 0.668, 0.4879], ["O", 0.8688, 0.5627, 0.3283], ["Nb", 0.3832, 0.8631, 0.5597], ["Nb", 0.4024, 0.9611, 0.7494], ["O", 0.8269, 0.9388, 0.5072], ["N", 0.0477, 0.4352, 0.5477], ["Nb", 0.6849, 0.5555, 0.5104], ["O", 0.3299, 0.6353, 0.5569], ["Nb", 0.8251, 0.8433, 0.3291], ["Nb", 0.1695, 0.2943, 0.6817], ["O", 0.4843, 0.5779, 0.3212], ["O", 0.5402, 0.8667, 0.2629], ["O", 0.6961, 0.5047, 0.4417], ["N", 0.8198, 0.1485, 0.788], ["Nb", 0.8558, 0.0105, 0.7415], ["O", 0.3394, 0.1645, 0.2318], ["N", 0.2696, 0.396, 0.612], ["O", 0.6607, 0.853, 0.7277], ["Nb", 0.1025, 0.6346, 0.716], ["O", 0.8447, 0.7046, 0.5274], ["O", 0.4154, 0.8422, 0.6279], ["O", 0.6016, 0.7601, 0.8746], ["Nb", 0.6203, 0.2154, 0.5592], ["O", 0.312, 0.662, 0.2191], ["O", 0.9737, 0.6643, 0.4369], ["O", 0.403, 0.9298, 0.3153], ["N", 0.8718, 0.3709, 0.4627], ["O", 0.7486, 0.7145, 0.277], ["Nb", 0.614, 0.9953, 0.3105], ["Nb", 0.6065, 0.8061, 0.8056], ["O", 0.2166, 0.3894, 0.2649], ["O", 0.2951, 0.4322, 0.7243], ["N", 0.1306, 0.7494, 0.2755], ["O", 0.376, 0.2443, 0.5225], ["O", 0.7439, 0.4852, 0.2394], ["N", 0.0368, 0.5258, 0.3766], ["O", 0.3505, 0.0575, 0.708], ["O", 0.4963, 0.429, 0.68], ["Nb", 0.23, 0.3249, 0.4345], ["Nb", 0.9043, 0.3658, 0.7712], ["Nb", 0.3954, 0.9958, 0.3858], ["N", 0.9095, 0.5447, 0.7413], ["Nb", 0.6478, 0.1389, 0.8225], ["Nb", 0.3479, 0.5515, 0.2654], ["O", 0.5399, 0.9226, 0.8051], ["O", 0.4632, 0.6431, 0.781], ["O", 0.428, 0.3953, 0.4106], ["O", 0.2565, 0.1958, 0.6679], ["Nb", 0.8481, 0.2181, 0.6409], ["N", 0.7084, 0.3238, 0.3688], ["O", 0.0335, 0.1636, 0.7272], ["O", 0.0059, 0.3901, 0.8329], ["N", 0.2431, 0.6501, 0.4605], ["O", 0.9694, 0.894, 0.601], ["O", 0.4671, 0.1786, 0.4328], ["O", 0.6302, 0.51, 0.3551], ["O", 0.3184, 0.4504, 0.4937], ["O", 0.7436, 0.3315, 0.806], ["O", 0.6775, 0.8551, 0.6005], ["O", 0.8843, 0.1463, 0.5675], ["O", 0.2092, 0.7866, 0.5371], ["O", 0.6664, 0.1614, 0.2817], ["O", 0.5486, 0.3404, 0.292], ["O", 0.4991, 0.2258, 0.614], ["Nb", 0.5627, 0.5952, 0.4008], ["O", 0.9189, 0.8931, 0.7147], ["N", 0.993, 0.8647, 0.3388], ["H", 0.4133, 0.2193, 0.2554], ["H", 0.3409, 0.0281, 0.222], ["H", 0.8291, 0.5606, 0.2289], ["H", 0.2619, 0.1643, 0.2461], ["H", 0.6594, 0.7857, 0.9038], ["H", 0.8682, 0.1509, 0.8213], ["H", 0.6853, 0.142, 0.9258], ["H", 0.102, 0.4284, 0.8301]]}, "structure_after_r2scan": {"lattice_angstrom": [[11.46, 0.0, 0.0], [-5.73, 9.924, 0.0], [0.0, 0.0, 26.358]], "sites_fractional": [["Mo", 0.1223, 0.6298, 0.0576], ["Se", 0.7917, 0.3001, 0.9962], ["Se", 0.7895, 0.2978, 0.1217], ["Mo", 0.2902, 0.9647, 0.0575], ["Se", 0.9555, 0.6311, 0.9952], ["Se", 0.957, 0.6313, 0.1215], ["Mo", 0.1231, 0.131, 0.0585], ["Se", 0.7902, 0.7984, 0.9955], ["Se", 0.7896, 0.7972, 0.1215], ["Mo", 0.2896, 0.4645, 0.058], ["Se", 0.9564, 0.1312, 0.9956], ["Se", 0.9569, 0.1311, 0.1219], ["Mo", 0.4562, 0.7972, 0.0575], ["Se", 0.1225, 0.4631, 0.9949], ["Se", 0.1238, 0.465, 0.1216], ["Mo", 0.4566, 0.2982, 0.0578], ["Se", 0.1229, 0.9648, 0.9951], ["Se", 0.1249, 0.9647, 0.1215], ["Mo", 0.6229, 0.6308, 0.058], ["Se", 0.2891, 0.2973, 0.9951], ["Se", 0.2903, 0.2986, 0.1212], ["Mo", 0.79, 0.9648, 0.0588], ["Se", 0.4561, 0.6302, 0.9947], ["Se", 0.4569, 0.6319, 0.1206], ["Mo", 0.6235, 0.1312, 0.0581], ["Se", 0.2892, 0.7971, 0.9943], ["Se", 0.2889, 0.7966, 0.1193], ["Mo", 0.7894, 0.4652, 0.0587], ["Se", 0.4574, 0.1318, 0.9946], ["Se", 0.457, 0.1318, 0.1204], ["Mo", 0.9572, 0.7982, 0.0584], ["Se", 0.6235, 0.4647, 0.9949], ["Se", 0.6218, 0.4642, 0.1213], ["Mo", 0.9572, 0.2979, 0.0588], ["Se", 0.6239, 0.9637, 0.9956], ["Se", 0.6217, 0.9638, 0.1215], ["Nb", 0.7481, 0.5071, 0.7159], ["O", 0.6667, 0.5925, 0.7503], ["O", 0.1493, 0.6107, 0.6487], ["O", 0.103, 0.4815, 0.7393], ["O", 0.8201, 0.9193, 0.8014], ["Nb", 0.3185, 0.81, 0.2595], ["O", 0.8029, 0.0524, 0.6743], ["O", 0.4371, 0.6516, 0.4115], ["O", 0.6685, 0.379, 0.529], ["N", 0.6794, 0.1344, 0.8851], ["O", 0.5688, 0.003, 0.3865], ["Nb", 0.1771, 0.5056, 0.5986], ["O", 0.5041, 0.691, 0.6689], ["Nb", 0.9402, 0.2903, 0.5079], ["O", 0.2088, 0.4148, 0.3823], ["Nb", 0.4553, 0.2393, 0.6774], ["O", 0.1033, 0.9015, 0.4833], ["O", 0.4519, 0.0464, 0.5478], ["Nb", 0.6034, 0.5243, 0.2799], ["Nb", 0.861, 0.4769, 0.4125], ["O", 0.5512, 0.9965, 0.7071], ["O", 0.8455, 0.2973, 0.7038], ["Nb", 0.3764, 0.3872, 0.5564], ["N", 0.2225, 0.8081, 0.3863], ["O", 0.348, 0.9499, 0.2166], ["Nb", 0.7782, 0.3669, 0.296], ["O", 0.783, 0.3113, 0.6009], ["O", 0.1303, 0.0967, 0.5305], ["O", 0.3094, 0.6616, 0.3173], ["O", 0.7137, 0.146, 0.5144], ["O", 0.4036, 0.135, 0.3461], ["Nb", 0.4991, 0.572, 0.7169], ["O", 0.2651, 0.7826, 0.7533], ["N", 0.8071, 0.6123, 0.657], ["O", 0.4886, 0.5214, 0.2299], ["O", 0.3272, 0.949, 0.4596], ["N", 0.5487, 0.5206, 0.5616], ["O", 0.9293, 0.3803, 0.2826], ["Nb", 0.9869, 0.9248, 0.5289], ["Nb", 0.0508, 0.7285, 0.3388], ["N", 0.5313, 0.856, 0.5146], ["O", 0.6517, 0.054, 0.6063], ["Nb", 0.948, 0.7944, 0.6596], ["N", 0.0489, 0.335, 0.644], ["O", 0.7822, 0.9873, 0.3217], ["Nb", 0.1599, 0.7577, 0.4584], ["Nb", 0.5345, 0.307, 0.3751], ["Nb", 0.6021, 0.8929, 0.659], ["O", 0.0609, 0.2656, 0.4678], ["O", 0.6201, 0.312, 0.714], ["Nb", 0.2309, 0.5992, 0.3833], ["Nb", 0.282, 0.0929, 0.4806], ["Nb", 0.7178, 0.9833, 0.5475], ["O", 0.4689, 0.0929, 0.8017], ["O", 0.5874, 0.6398, 0.4746], ["N", 0.2165, 0.1535, 0.4295], ["O", 0.7279, 0.7642, 0.3861], ["O", 0.0955, 0.7927, 0.6829], ["Nb", 0.4237, 0.6705, 0.4894], ["O", 0.8782, 0.5582, 0.3335], ["Nb", 0.3876, 0.8618, 0.56], ["Nb", 0.4123, 0.9649, 0.75], ["O", 0.8381, 0.9468, 0.5088], ["N", 0.0545, 0.4424, 0.5459], ["Nb", 0.6915, 0.5602, 0.5113], ["O", 0.3365, 0.6417, 0.5566], ["Nb", 0.829, 0.8461, 0.3271], ["Nb", 0.1865, 0.3074, 0.6805], ["O", 0.4895, 0.5774, 0.3222], ["O", 0.5428, 0.8674, 0.2634], ["O", 0.7033, 0.511, 0.4423], ["N", 0.8306, 0.1545, 0.7861], ["Nb", 0.8701, 0.0165, 0.7391], ["O", 0.3356, 0.1658, 0.2315], ["N", 0.2785, 0.4086, 0.6129], ["O", 0.6714, 0.8642, 0.7277], ["Nb", 0.1128, 0.6405, 0.7166], ["O", 0.8477, 0.7104, 0.5279], ["O", 0.4242, 0.846, 0.6284], ["O", 0.624, 0.7785, 0.8739], ["Nb", 0.6266, 0.2178, 0.5581], ["O", 0.3138, 0.6655, 0.2205], ["O", 0.9758, 0.6681, 0.4426], ["O", 0.4111, 0.9323, 0.3171], ["N", 0.8728, 0.3731, 0.4622], ["O", 0.7527, 0.7109, 0.2773], ["Nb", 0.6182, 0.9968, 0.3113], ["Nb", 0.6223, 0.8165, 0.8051], ["O", 0.2198, 0.3971, 0.2673], ["O", 0.3102, 0.4405, 0.7249], ["N", 0.1349, 0.7497, 0.2781], ["O", 0.3864, 0.2396, 0.5265], ["O", 0.7474, 0.4795, 0.2421], ["N", 0.0519, 0.5418, 0.3836], ["O", 0.3577, 0.0627, 0.7096], ["O", 0.5083, 0.4337, 0.6797], ["Nb", 0.2355, 0.327, 0.4354], ["Nb", 0.9181, 0.3701, 0.7711], ["Nb", 0.4039, 0.9985, 0.3878], ["N", 0.9258, 0.5554, 0.744], ["Nb", 0.6581, 0.1466, 0.8204], ["Nb", 0.354, 0.5567, 0.2657], ["O", 0.5482, 0.9272, 0.8032], ["O", 0.4855, 0.6493, 0.7811], ["O", 0.4355, 0.3989, 0.4108], ["O", 0.2715, 0.2079, 0.6653], ["Nb", 0.8607, 0.2279, 0.6403], ["N", 0.7075, 0.3227, 0.3715], ["O", 0.0453, 0.1694, 0.724], ["O", 0.021, 0.3949, 0.8315], ["N", 0.2577, 0.656, 0.4607], ["O", 0.992, 0.8947, 0.5989], ["O", 0.4658, 0.1772, 0.4347], ["O", 0.6417, 0.5138, 0.3547], ["O", 0.3243, 0.4474, 0.4951], ["O", 0.7576, 0.339, 0.8052], ["O", 0.6962, 0.8643, 0.603], ["O", 0.8934, 0.1544, 0.5677], ["O", 0.2129, 0.7885, 0.5392], ["O", 0.6732, 0.1661, 0.2842], ["O", 0.5437, 0.3381, 0.2949], ["O", 0.5118, 0.2274, 0.6153], ["Nb", 0.5705, 0.5967, 0.4], ["O", 0.9204, 0.8933, 0.7095], ["N", 0.9954, 0.8665, 0.3398], ["H", 0.4061, 0.2168, 0.2566], ["H", 0.3382, 0.0319, 0.2221], ["H", 0.8268, 0.5525, 0.2264], ["H", 0.256, 0.1639, 0.2446], ["H", 0.6747, 0.7835, 0.9038], ["H", 0.8769, 0.1533, 0.8193], ["H", 0.6871, 0.139, 0.9235], ["H", 0.1155, 0.4237, 0.8328]]}, "definitions": "The barrier for holes is the channel's valence edge less the insulator's, and that for electrons is the insulator's conduction edge less the channel's. By our own rule, the glass's valence edge passes over one filled level for every 20 anions, which in oxides usually puts it 0.2 to 0.7 eV under the highest, and with nitrogen can put it further. Its conduction edge passes over up to as many empty levels that are spread over fewer than ten atoms.", "run_times": ["r²SCAN and HSE06 on the channel in our DFT code, 2 runs (3 to 12 atoms): 10 to 58 s each on 16 vCPUs (AMD EPYC).", "melt, quench and vibrations of the glass with PET-MAD, 6 runs (101 atoms): 862 to 1,415 s each on 4 vCPUs (AMD EPYC, Intel Xeon).", "r²SCAN relaxation of the glass in our DFT code, 6 runs (101 atoms): 266 to 658 s each on 16 vCPUs (AMD EPYC).", "levels of the glass in our DFT code, once with HSE06 and twice with dielectric-dependent PBE0, 6 runs (101 atoms): 251 to 495 s each on 16 vCPUs (AMD EPYC, Intel Xeon).", "melt and quench of the film with PET-MAD, 16 runs (133 atoms): 826 to 2,323 s each on 4 vCPUs (AMD EPYC, Intel Xeon).", "relaxation of the sheet on the film with PET-MAD and D3, 16 runs (169 atoms): 277 to 820 s each on 4 vCPUs (AMD EPYC, Intel Xeon).", "r²SCAN+rVV10 relaxation of the stack in our DFT code, 16 runs (169 atoms): 82 to 220 s each on 16 vCPUs (AMD EPYC)."]}